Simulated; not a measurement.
{"formula": "SrMg3Cl8", "space_group": "R-3m", "property": "refractive index and optical absorption", "method": {"name": "r²SCAN+rVV10 by independent particles, moved to HSE06's gap, without excitons, local fields, phonons or spin–orbit coupling", "program": "dft", "known_error": "In our tests on 54 crystals with direct gaps over 1.2 eV, it missed the refractive index measured below the gap by 3% on average, while Abbe numbers were about a quarter too high, and absorption near the edge was often only half the measured."}, "notes": ["The onsets rest on HSE06's gap, which is too narrow in such halides, and leave out excitons, which lower a real edge and so take back part of that error. In our tests on five, that gap lay from 1.5 eV under the measured edge of absorption to 0.3 above it.", "The remaining notes are on the crystal's structure and ground state.", "The gap of a halide in r²SCAN+rVV10 is typically 25 to 35% too narrow, by our tests."], "values": {"refractive_index_at_long_wavelengths": 1.65, "electronic_permittivity": 2.72, "refractive_index_at_589_nm": 1.67, "refractive_index_at_589_nm_by_polarisation": {"across c": 1.66, "along c": 1.68}, "birefringence_at_long_wavelengths": 0.012, "birefringence_at_589_nm": 0.013, "abbe_number": 51, "onset_of_direct_absorption_at_1_per_μm_eV": 6.55, "onset_above_band_gap_eV": 0.06, "onset_of_direct_absorption_at_10_per_μm_eV": 7.64, "direct_absorption_at_589_nm_per_μm": 0, "efficiency_of_an_ideal_solar_cell_0.5_μm_thick_by_direct_absorption_percent": 0.0}, "structure": {"cell": {"a": 7.252, "c": 20.566}, "sites": [["Sr", "3a", 0, 0, 0], ["Mg", "9d", 0.5, 0, 0.5], ["Cl", "6c", 0, 0, 0.2349], ["Cl", "18h", 0.1633, 0.8367, 0.0985]], "relaxed_in": "r²SCAN+rVV10", "starting_structure": "a calculated one from the Alexandria database"}, "ground_state": {"method": "r²SCAN+rVV10", "program": "dft", "energy_above_hull_meV_per_atom": 44, "magnetic_order": "none"}, "notes_on_the_results": {"notes": ["Every transition is moved up by 0.73 eV, which makes the least direct gap 6.49 eV, as in HSE06. That is also its band gap.", "The transition across r²SCAN+rVV10's least direct gap, at Γ, is allowed: its Kane energy 2|p|²/m is 2.64 eV, as a mean over polarisations (4.0 across c and 0.00 along c). That is summed over the 2 transitions within about 0.03 eV of the lowest.", "Some polarisation reaches 1 per μm at 6.52 eV, and at 6.91 eV all of them do, a spread of 0.39 eV. By axis, it is first reached at 6.52 eV across c and 6.91 eV along c.", "Up to 13 eV, the mean ε₂, smoothed by 0.1 eV, has peaks of 5.3 at 10.0 eV and 4.9 at 11.3 eV."]}, "run_times": {"this_property": ["HSE06 single point with band energies (12 atoms, 16 k-points, bands at 2 k-points): 18 s on 16 vCPUs (Intel Xeon).", "r²SCAN+rVV10 single point with independent-particle optics (12 atoms, 4×4×4 k-mesh, 115 bands, k·p interpolation between the k-points): 38 s on 4 vCPUs (Intel Xeon).", "r²SCAN+rVV10 single point with independent-particle optics (12 atoms, 4×4×4 k-mesh, 1 k-point for the optics, 41 empty bands): 40 s on 4 vCPUs (Intel Xeon).", "Together these used 10 vCPU-minutes."]}}